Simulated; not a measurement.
{"material": "amorphous ZrO₂", "defect": "Se in place of O", "method": "These results are calculated by density functional theory, in the hybrid HSE06 unless a key names another functional. The film is modelled by 6 periodic cells, with no surface, which were chosen from 12 for a low energy and a wide gap. First the learned potential PET-MAD-S 1.6 quenched them from the melt at about 70 K/ps, with springs to keep hot anions from pairing. r²SCAN then aged each by keeping whichever of over 100 local disturbances lowered it, and r²SCAN+rVV10 relaxed it to zero stress. Plain r²SCAN then relaxed its atoms once more. Each site is a random O atom of a cell. The film only relaxes about the defect, and isn't melted or annealed with it, so an impurity that was there during growth may be bonded otherwise. Our plane-wave PAW DFT code relaxed each charge at fixed volume and spin, first in r²SCAN (500 eV) from distorted starts and from the neighbouring charges' structures, and then in HSE06 (450 eV) from the best of those, at Γ. Spin–orbit coupling and zero-point motion are left out. Charged cells have Kumagai and Oba's correction, and vertical levels that of Gake et al., both in our own code, with the film's dielectric constants from perturbation theory in r²SCAN, at Γ in one to three of its cells.", "known_error": "In our tests, mostly on vacancies, H and main-group guests in oxides and nitrides, a site's thermodynamic level in HSE06 moved by 0.05 eV in VASP at the same structures (root mean square), by 0.2 in a cell four times as large, and by 0.2 with 60% more starts, which moved a mean of six sites by 0.1. Most hardly moved, and a few by 1 eV or more. Those starts moved HSE06's vertical levels by 0.4 eV, and formation energies in both HSE06 and r²SCAN by 0.2, apart from two sites in Si₃N₄. Where we compared them, HSE06's gaps of such cells lay from about 1.5 eV under measured ones (SiO₂ and AlN) to about 1 over (Nb₂O₅), so whether a level near an edge is in a real film's gap isn't settled.", "check_against_measurements": "In HSE06, eleven vertical levels in amorphous oxides were 0.9 eV from measured absorption, photoemission and detrapping energies (root mean square), which misses our bar of 0.6, though an absorption also has the attraction that these leave out. The error in a change was 1.2 eV, against 2.1 for predicting none. HSE06's thermodynamic levels in two silicate glasses failed against redox potentials in melts: under 80% of pairs were in order, and changes were worse than predicting none. A melt compensates each charge and these cells don't, and the errors follow the defect's charge, by about 1 eV for each unit.", "definitions": "A level is the Fermi level at which two relaxed charges are equal in energy, whatever barrier lies between them. A vertical level keeps the atoms of its first charge, and has no attraction between electron and hole. Each method's edges are its own highest filled and lowest empty levels of the same cell with nothing added. They can be tail states, and they and the film's own traps can lie on the miscoordinated atoms that a fast quench leaves. U is the level at which a charge gains an electron less that at which it loses one. It is given only at sites where every carrier is on or beside the defect, so its mean needn't be the difference of the mean levels. A carrier counts as spread if under about half of it lies in a sphere of 15 atoms' volume. So small a cell can't hold a shallow, hydrogen-like state. A state with no unpaired electron is spin-restricted. Each method has its own state of each charge, which is the lowest that it found, except that one with a spread carrier has to be 0.7 eV lower to count, and one with a carrier trapped elsewhere 0.5 eV. Charges that weren't tried can be lower, as the film itself can trap further carriers. A bond is any contact within 0.45 Å of the covalent radii's sum that no third atom bridges at over 80°. Formation energies have the Fermi level at the method's own valence edge, and exchange atoms with trigonal Se and O₂ molecules. They leave out what the glass itself gained, where undoing the defect shows a gain. An atom's spin or share is that in its Voronoi cell.", "charges_tried": ["+2", "+1", "0", "−1"], "site": "6 of 6", "place_angstrom": [2.41, 1.27, 8.63], "bonds_of_the_O_that_was_there_in_r2scan": "Zr at 2.02, Zr at 2.06, Zr at 2.35, Zr at 2.35 Å", "the_host_cells_atoms_by_number_of_bonds_in_r2scan": {"O": {"2": 3, "3": 46, "4": 23}, "Zr": {"5": 1, "6": 15, "7": 19, "8": 1}}, "structure_before_relaxing_made_from_the_r2scan_host": {"lattice_angstrom": [[10.994, 0.081, 0.074], [0.081, 10.905, 0.126], [0.074, 0.126, 11.398]], "positions_angstrom": {"O1": [4.86, 6.27, 2.72], "O2": [1.33, 9.78, 9.16], "O3": [1.56, 4.63, 2.19], "O4": [8.63, 9.08, 5.44], "O5": [1.15, 8.59, 0.86], "O6": [3.17, 3.55, 7.18], "O7": [1.29, 1.63, 1.76], "O8": [3.25, 0.79, 4.55], "O9": [8.78, 1.88, 11.35], "O10": [1.94, 6.89, 8.3], "O11": [4.23, 0.2, 7.14], "O12": [4.74, 4.0, 4.58], "O13": [1.36, 8.25, 5.72], "O14": [10.68, 7.02, 3.38], "O15": [9.12, 9.49, 0.29], "O16": [6.85, 5.17, 5.95], "O17": [9.93, 2.84, 2.06], "O18": [4.96, 5.86, 8.53], "O19": [7.55, 9.6, 9.31], "O20": [2.74, 5.62, 5.71], "O21": [7.05, 10.8, 6.62], "O22": [7.15, 7.21, 10.56], "O23": [6.08, 8.7, 4.34], "O24": [8.53, 10.79, 3.04], "O25": [8.61, 3.41, 7.22], "O26": [5.68, 0.13, 3.44], "O27": [7.58, 5.42, 1.07], "O28": [0.25, 1.06, 4.26], "O29": [7.29, 3.99, 10.38], "O30": [9.87, 10.48, 9.27], "O31": [3.7, 9.11, 5.3], "O32": [3.99, 8.4, 8.26], "O33": [10.1, 6.32, 1.08], "O34": [4.88, 6.81, 5.82], "O35": [9.74, 4.17, 11.08], "O36": [2.22, 6.03, 0.09], "O37": [5.79, 3.35, 7.77], "O38": [5.4, 1.76, 5.48], "O39": [8.26, 4.4, 3.23], "O40": [3.13, 10.69, 11.05], "O41": [10.56, 3.95, 4.82], "O42": [4.65, 7.76, 10.76], "O43": [3.84, 3.52, 2.21], "O44": [0.65, 4.57, 8.17], "O45": [1.56, 3.14, 10.99], "O46": [7.77, 1.54, 8.84], "O47": [0.28, 0.12, 0.01], "O48": [0.97, 2.34, 6.91], "O49": [8.19, 2.13, 5.07], "O50": [9.76, 0.25, 6.69], "O51": [10.43, 7.45, 10.1], "O52": [6.68, 10.76, 0.66], "O53": [9.17, 5.47, 8.89], "O54": [4.88, 5.27, 11.4], "O55": [10.93, 6.08, 6.26], "O56": [7.51, 7.74, 2.2], "O57": [3.2, 4.48, 9.71], "O58": [2.13, 3.36, 4.54], "O59": [9.99, 8.19, 7.39], "O60": [2.49, 6.91, 3.2], "O61": [8.65, 6.5, 4.8], "O62": [4.62, 2.54, 10.69], "O63": [10.85, 9.64, 4.29], "O64": [10.77, 2.22, 9.39], "O65": [2.59, 9.57, 2.97], "O66": [6.43, 2.47, 2.07], "O67": [5.2, 10.3, 9.78], "O68": [3.85, 0.82, 1.68], "O69": [1.78, 10.8, 6.7], "O70": [5.13, 8.7, 1.71], "O71": [6.96, 8.06, 7.41], "Zr72": [1.81, 3.17, 8.94], "Zr73": [4.86, 4.76, 6.45], "Zr74": [8.81, 6.31, 2.68], "Zr75": [0.59, 2.77, 3.28], "Zr76": [10.78, 2.15, 0.3], "Zr77": [8.27, 11.0, 10.63], "Zr78": [2.06, 10.68, 1.35], "Zr79": [8.59, 9.63, 7.56], "Zr80": [4.85, 0.69, 11.36], "Zr81": [5.99, 8.37, 9.26], "Zr82": [1.09, 4.3, 6.12], "Zr83": [8.92, 3.3, 9.26], "Zr84": [1.01, 6.73, 1.73], "Zr85": [5.31, 10.55, 5.5], "Zr86": [2.97, 1.64, 6.38], "Zr87": [1.74, 10.13, 4.79], "Zr88": [10.83, 6.56, 8.28], "Zr89": [9.38, 0.24, 4.6], "Zr90": [4.16, 8.17, 3.35], "Zr91": [8.58, 4.17, 5.24], "Zr92": [4.9, 2.08, 3.3], "Zr93": [6.91, 7.29, 5.61], "Zr94": [7.09, 1.93, 6.89], "Zr95": [8.93, 6.11, 10.81], "Zr96": [6.99, 9.75, 2.47], "Zr97": [0.28, 0.51, 7.99], "Zr98": [10.95, 9.33, 10.79], "Zr99": [10.35, 7.87, 5.25], "Zr100": [8.01, 3.36, 1.32], "Zr101": [3.33, 10.3, 8.94], "Zr102": [2.94, 4.11, 0.49], "Zr103": [3.01, 7.53, 6.56], "Zr104": [3.26, 4.99, 3.58], "Zr105": [5.44, 4.09, 9.67], "Zr106": [3.37, 6.56, 9.74], "Zr107": [5.81, 6.78, 0.9], "Se108": [2.41, 1.27, 8.63]}}, "gap_in_hse06_ev": 5.24, "gap_in_r2scan_ev": 4.07, "levels": [{"charges": "+2/+1", "above_valence_edge_in_hse06_ev": 3.28, "below_conduction_edge_in_hse06_ev": 1.96, "above_valence_edge_in_r2scan_ev": 2.38}, {"charges": "+1/0", "above_valence_edge_in_hse06_ev": 1.92, "below_conduction_edge_in_hse06_ev": 3.32, "above_valence_edge_in_r2scan_ev": 1.13}, {"charges": "0/−1", "above_valence_edge_in_hse06_ev": 4.17, "below_conduction_edge_in_hse06_ev": 1.07, "above_valence_edge_in_r2scan_ev": 3.43, "notes_on_hse06": ["Here the spin changes on the atoms beside the Se, and hardly on the Se itself."]}, {"charges": "+2/0", "above_valence_edge_in_hse06_ev": 2.6, "below_conduction_edge_in_hse06_ev": 2.64, "above_valence_edge_in_r2scan_ev": 1.76}], "vertical_levels": [{"from_charge": "+2", "to_charge": "+1", "above_valence_edge_in_hse06_ev": 4.72, "below_conduction_edge_in_hse06_ev": 0.52}, {"from_charge": "+1", "to_charge": "+2", "above_valence_edge_in_hse06_ev": 0.74, "below_conduction_edge_in_hse06_ev": 4.5}, {"from_charge": "+1", "to_charge": "0", "above_valence_edge_in_hse06_ev": 3.22, "below_conduction_edge_in_hse06_ev": 2.01}, {"from_charge": "0", "to_charge": "+1", "above_valence_edge_in_hse06_ev": 0.63, "below_conduction_edge_in_hse06_ev": 4.61}, {"from_charge": "−1", "to_charge": "0", "above_valence_edge_in_hse06_ev": 3.07, "below_conduction_edge_in_hse06_ev": 2.17}], "u_by_charge_in_hse06_ev": {"+1": -1.36, "0": 2.25}, "states_in_hse06": [{"charge": "+2", "unpaired_electrons": 0, "carriers": "on or beside the defect", "lowest_of_the_charges_tried_at_fermi_levels": "below 2.60 eV", "formation_energy_in_r2scan_ev": 2.25, "correction_included_in_hse06_ev": 0.56, "bonds_of_the_added_Se": "O at 1.81, Zr at 2.78, Zr at 2.95, Zr at 3.25 Å", "new_bonds_between_anions": ["O2–Se108 at 1.81 Å"], "unpaired_electrons_tried_in_either_method": [0, 2], "starts": {"HSE06": 1, "r²SCAN": 19}, "largest_force_ev_per_angstrom": 0.013, "relaxed_positions_of_atoms_that_moved_over_0.15_angstrom": {"O2": [1.12, 10.38, 9.17], "O3": [1.55, 4.69, 2.37], "O4": [8.43, 8.82, 5.53], "O6": [3.15, 3.42, 7.28], "O7": [1.45, 2.1, 1.45], "O9": [8.69, 1.79, 11.24], "O10": [2.1, 7.15, 8.45], "O11": [4.24, 0.56, 6.92], "O12": [4.62, 3.89, 4.71], "O15": [8.99, 9.59, 0.19], "O16": [6.8, 5.1, 5.83], "O17": [9.88, 2.69, 2.04], "O18": [5.04, 5.77, 8.63], "O19": [6.98, 9.51, 9.17], "O21": [6.67, 10.67, 6.92], "O22": [7.3, 7.08, 10.62], "O26": [5.57, 0.02, 3.19], "O28": [0.46, 1.04, 3.89], "O29": [7.08, 3.79, 10.33], "O30": [9.61, 10.37, 9.14], "O32": [4.51, 8.63, 8.14], "O33": [10.19, 6.16, 1.15], "O34": [4.92, 6.79, 6.04], "O35": [9.5, 4.08, 11.14], "O36": [2.22, 5.99, 0.25], "O38": [5.88, 1.67, 5.14], "O40": [3.7, 10.54, 11.62], "O41": [10.6, 4.08, 4.71], "O42": [4.8, 7.68, 10.68], "O43": [3.89, 3.71, 2.28], "O44": [0.84, 4.81, 8.13], "O45": [1.17, 3.56, 10.85], "O46": [7.96, 1.5, 8.63], "O47": [0.32, 0.17, 0.19], "O48": [0.79, 2.5, 6.97], "O49": [8.41, 2.19, 5.01], "O50": [9.38, 0.26, 6.51], "O52": [6.71, 10.61, 0.74], "O53": [9.34, 5.48, 8.98], "O59": [10.12, 8.33, 7.42], "O62": [4.16, 2.66, 10.95], "O63": [10.78, 9.69, 4.54], "O66": [6.25, 2.32, 1.77], "O67": [5.81, 11.75, 9.97], "O68": [3.69, 1.19, 1.96], "O69": [1.45, 11.03, 6.53], "O70": [5.23, 8.53, 1.69], "O71": [7.33, 7.6, 7.45], "Zr72": [1.66, 3.26, 8.92], "Zr75": [0.63, 2.94, 3.15], "Zr77": [7.96, 11.03, 10.47], "Zr78": [2.21, 10.91, 1.42], "Zr79": [8.44, 9.47, 7.52], "Zr80": [5.04, 0.98, 11.84], "Zr81": [6.14, 7.53, 9.08], "Zr83": [8.76, 3.31, 9.25], "Zr85": [5.26, 10.63, 5.28], "Zr86": [2.69, 1.73, 6.22], "Zr88": [10.91, 6.72, 8.34], "Zr89": [9.56, 0.5, 4.41], "Zr94": [7.22, 1.92, 6.74], "Zr95": [9.09, 6.1, 10.88], "Zr97": [-0.12, 0.66, 7.78], "Zr98": [10.82, 9.51, 10.86], "Zr101": [5.16, 10.52, 8.55], "Zr102": [2.8, 3.93, 0.55], "Zr103": [3.11, 7.62, 6.66], "Zr105": [5.24, 3.87, 9.69], "Zr106": [3.32, 6.51, 10.01], "Se108": [2.43, 0.61, 9.26]}}, {"charge": "+1", "unpaired_electrons": 1, "carriers": "on or beside the defect", "formation_energy_in_r2scan_ev": 4.63, "correction_included_in_hse06_ev": 0.25, "bonds_of_the_added_Se": "Zr at 2.64, Zr at 2.73, Zr at 2.82, Zr at 2.85, Zr at 2.88 Å", "atoms_with_most_spin": [{"atom": "Se108", "spin": 0.47}, {"atom": "O62", "spin": 0.22, "from_the_added_atom_angstrom": 2.5, "bonds": "Zr at 2.07, Zr at 2.15, Zr at 2.28 Å"}, {"atom": "O11", "spin": 0.2, "from_the_added_atom_angstrom": 2.5, "bonds": "Zr at 2.07, Zr at 2.11, Zr at 2.19 Å"}], "unpaired_electrons_tried_in_either_method": [1], "starts": {"HSE06": 2, "r²SCAN": 21}, "largest_force_ev_per_angstrom": 0.023, "relaxed_positions_of_atoms_that_moved_over_0.15_angstrom": {"O2": [1.35, 10.09, 9.12], "O6": [3.15, 3.7, 7.03], "O11": [4.0, 0.01, 7.09], "O18": [5.03, 5.88, 8.66], "O20": [2.65, 5.71, 5.55], "O37": [5.96, 3.53, 7.72], "O38": [5.26, 1.76, 5.62], "O48": [1.12, 2.36, 7.11], "O50": [9.61, 0.31, 6.64], "O62": [4.59, 2.69, 11.08], "O67": [5.23, 10.06, 9.87], "O69": [1.66, 11.0, 6.6], "Zr81": [6.03, 8.22, 9.28], "Zr86": [2.98, 1.73, 6.2], "Zr97": [0.13, 0.55, 7.86], "Zr101": [3.41, 10.11, 9.01], "Se108": [4.03, 1.75, 8.88]}}, {"charge": "0", "unpaired_electrons": 0, "lowest_of_the_charges_tried_at_fermi_levels": "above 2.60 eV and below 4.17 eV", "formation_energy_in_r2scan_ev": 5.76, "bonds_of_the_added_Se": "Zr at 2.56, Zr at 2.67, Zr at 2.73, Zr at 2.89 Å", "unpaired_electrons_tried_in_either_method": [0], "starts": {"HSE06": 1, "r²SCAN": 17}, "largest_force_ev_per_angstrom": 0.045, "relaxed_positions_of_atoms_that_moved_over_0.15_angstrom": {"O1": [4.84, 6.28, 2.42], "O2": [1.29, 10.25, 9.11], "O4": [8.41, 8.76, 5.51], "O5": [0.89, 8.55, 0.85], "O7": [1.52, 2.11, 1.38], "O10": [1.87, 7.48, 8.53], "O11": [3.88, 0.18, 7.24], "O13": [1.36, 8.1, 5.76], "O15": [9.13, 9.69, 0.15], "O17": [9.98, 2.61, 2.12], "O18": [4.15, 5.96, 7.78], "O20": [2.58, 5.59, 5.5], "O21": [6.87, 10.8, 6.69], "O23": [5.96, 8.79, 4.42], "O24": [8.61, 10.82, 3.2], "O26": [5.79, 0.25, 3.59], "O28": [0.54, 0.93, 3.75], "O29": [7.19, 4.18, 10.08], "O30": [9.73, 10.54, 9.13], "O32": [4.21, 8.48, 8.02], "O34": [4.78, 6.7, 5.3], "O35": [9.5, 4.12, 11.23], "O38": [5.26, 1.81, 5.63], "O39": [8.44, 4.37, 3.27], "O40": [3.09, 10.03, 11.38], "O41": [10.64, 3.74, 4.82], "O42": [4.69, 7.09, 10.48], "O43": [3.69, 3.47, 2.3], "O44": [1.29, 5.07, 8.13], "O45": [1.09, 3.74, 10.81], "O48": [0.96, 2.45, 7.13], "O50": [9.51, 0.33, 6.53], "O52": [6.88, 10.44, 0.86], "O53": [9.54, 5.37, 8.99], "O54": [4.97, 4.46, 11.58], "O55": [10.7, 5.92, 6.34], "O56": [7.61, 7.76, 2.59], "O57": [3.37, 4.3, 9.78], "O58": [2.16, 3.19, 4.62], "O62": [6.04, 1.5, 10.67], "O63": [10.71, 9.71, 4.64], "O66": [6.45, 2.55, 2.2], "O67": [5.11, 9.82, 9.98], "O69": [1.48, 11.06, 6.51], "O70": [5.07, 9.07, 1.82], "O71": [6.92, 7.83, 7.4], "Zr72": [1.67, 3.31, 8.93], "Zr73": [4.87, 4.6, 6.44], "Zr75": [0.76, 2.87, 3.16], "Zr77": [8.02, 11.12, 10.57], "Zr79": [8.46, 9.6, 7.46], "Zr80": [4.93, -0.03, 11.65], "Zr81": [6.04, 8.18, 9.22], "Zr86": [2.89, 1.66, 6.22], "Zr87": [1.71, 9.99, 4.8], "Zr88": [10.91, 6.74, 8.3], "Zr89": [9.6, 0.63, 4.44], "Zr91": [8.7, 4.29, 5.35], "Zr96": [7.05, 9.7, 2.72], "Zr97": [0.01, 0.59, 7.86], "Zr98": [10.88, 9.51, 10.75], "Zr100": [8.11, 3.3, 1.5], "Zr101": [3.32, 10.02, 9.01], "Zr102": [2.7, 3.91, 0.55], "Zr103": [3.17, 7.42, 6.49], "Zr105": [5.46, 3.23, 9.88], "Zr106": [3.12, 6.3, 9.56], "Zr107": [5.73, 6.06, 0.63], "Se108": [3.28, 1.58, 9.91]}}, {"charge": "−1", "unpaired_electrons": 1, "carriers": "on or beside the defect", "lowest_of_the_charges_tried_at_fermi_levels": "above 4.17 eV", "formation_energy_in_r2scan_ev": 9.19, "correction_included_in_hse06_ev": -0.1, "bonds_of_the_added_Se": "Zr at 2.65, Zr at 2.70, Zr at 2.75, Zr at 2.77, Zr at 2.78 Å", "atoms_with_most_spin": [{"atom": "Zr72", "spin": 0.2, "from_the_added_atom_angstrom": 2.8, "bonds": "O at 1.98, O at 2.06, O at 2.08, O at 2.19, O at 2.32, O at 2.35, Se at 2.78 Å"}, {"atom": "Zr97", "spin": 0.16, "from_the_added_atom_angstrom": 4.3, "bonds": "O at 2.05, O at 2.08, O at 2.10, O at 2.12, O at 2.15, O at 2.23 Å"}, {"atom": "Zr101", "spin": 0.14, "from_the_added_atom_angstrom": 2.6, "bonds": "O at 2.04, O at 2.06, O at 2.08, O at 2.10, O at 2.14, Se at 2.65 Å"}], "unpaired_electrons_tried_in_either_method": [1], "starts": {"HSE06": 1, "r²SCAN": 12}, "largest_force_ev_per_angstrom": 0.028, "relaxed_positions_of_atoms_that_moved_over_0.15_angstrom": {"O6": [3.15, 3.66, 7.03], "O11": [3.98, -0.22, 6.95], "O16": [6.89, 5.24, 5.81], "O31": [3.65, 9.02, 5.16], "O34": [4.92, 6.84, 5.97], "O37": [6.0, 3.59, 7.67], "O38": [5.28, 1.71, 5.59], "O48": [1.09, 2.36, 7.02], "O62": [4.66, 2.8, 11.25], "O66": [6.5, 2.54, 2.22], "O67": [5.18, 10.08, 9.88], "O69": [1.64, 10.94, 6.6], "Se108": [4.29, 1.77, 8.75]}}]}